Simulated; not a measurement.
{"series": "Ru adatoms at a close-packed step of metals' fcc (100) faces", "what_changes": "the substrate's metal", "about": "These values are gathered from the members' own records, and the series may have further members that aren't given here. A pair of members is compared in the methods that have both. The methods disagree on it if two put it in opposite orders, each by more than any stated margin, and it's otherwise too close to tell if one is within that margin. Signs are counted likewise. A percentage is null where the mean size is within the margin. Agreement between methods doesn't show that they're right.", "quantities": [{"quantity": "barrier for hopping along the step's foot, in eV", "methods_and_checks": ["Plane-wave PAW in the DFT code. Sites and paths were searched on a learned potential that was corrected to each member's first method, and were converged in every semilocal one, while any hybrid's values are single points. The steps lie only four to six rows apart, and wider terraces weren't tried. That, the slab's thinness and its k-mesh can each move a small value by a large part of itself. A barrier for hopping is the highest saddle on the lowest route that was found from the adatom's lowest site to a copy of it, less that site's energy. Against 5 measured barriers along steps, r²SCAN+rVV10's median error is 35% (0.27 eV), and against 10 measured Ehrlich–Schwoebel barriers it is 0.15 eV (120% of their mean size), with 0.68 eV the worst. PBEsol's are 39% and 136%, and RPBE's 30% and 98%. Always guessing the median measured value would err by 18% and 0.05 eV (44%), so both miss our marks. It was noticed afterwards that one measured descent probably counts from a trap at the step's brink. Counted so, r²SCAN+rVV10's median error falls to 0.10 eV (85%), which still misses. Real steps have kinks, at which descent can be easier."], "members": [{"member": "fcc Co(100)", "note": "Its own record lists a doubt, and the adatom is only metastable on the surface.", "RPBE": 0.313, "r²SCAN+rVV10": 0.311}, {"member": "Ni(100)", "note": "Its own record lists a doubt, and the adatom is only metastable on the surface.", "RPBE": 0.442, "r²SCAN+rVV10": 0.489}, {"member": "Cu(100)", "note": "Its own record lists a doubt, and the adatom is only metastable on the surface.", "r²SCAN+rVV10": 0.415, "PBEsol": 0.48, "RPBE": 0.396}, {"member": "Rh(100)", "note": "Its own record lists a doubt.", "PBEsol": 0.942, "r²SCAN+rVV10": 0.789, "RPBE": 0.795}, {"member": "Pd(100)", "note": "Its own record lists a doubt, and the adatom is only metastable on the surface.", "PBEsol": 0.791, "r²SCAN+rVV10": 0.693, "RPBE": 0.632}, {"member": "Ag(100)", "note": "Its own record lists a doubt, and the adatom is only metastable on the surface.", "r²SCAN+rVV10": 0.457, "PBEsol": 0.556, "RPBE": 0.436}, {"member": "Ir(100)", "note": "Its own record lists a doubt.", "r²SCAN+rVV10": 0.935, "PBEsol": 1.117, "RPBE": 0.949}, {"member": "Pt(100)", "note": "Its own record lists a doubt.", "r²SCAN+rVV10": 0.832, "PBEsol": 0.952, "RPBE": 0.799}, {"member": "Au(100)", "note": "Its own record lists a doubt, and the adatom is only metastable on the surface.", "r²SCAN+rVV10": 0.565, "PBEsol": 0.699}], "agreement": {"margin": 0.02, "RPBE against r²SCAN+rVV10": {"on_each_member's_sign": {"agree": 8, "disagree": 0}, "on_each_pair's_order": {"agree": 26, "disagree": 0, "too_close_to_tell": 2}, "mean_difference": -0.0199, "mean_absolute_difference_as_percent_of_the_mean_size": 4.1, "mean_absolute_difference_in_changes_between_members_as_percent_of_their_mean_size": 11.7}, "PBEsol against r²SCAN+rVV10": {"on_each_member's_sign": {"agree": 7, "disagree": 0}, "on_each_pair's_order": {"agree": 20, "disagree": 0, "too_close_to_tell": 1}, "mean_difference": 0.122, "mean_absolute_difference_as_percent_of_the_mean_size": 18.2, "mean_absolute_difference_in_changes_between_members_as_percent_of_their_mean_size": 19.6}}}, {"quantity": "Ehrlich–Schwoebel barrier, by a hop, in eV", "methods_and_checks": ["Plane-wave PAW in the DFT code. Sites and paths were searched on a learned potential that was corrected to each member's first method, and were converged in every semilocal one, while any hybrid's values are single points. The steps lie only four to six rows apart, and wider terraces weren't tried. That, the slab's thinness and its k-mesh can each move a small value by a large part of itself. An Ehrlich–Schwoebel barrier is the descent's saddle less that of the terrace's hop. Against 5 measured barriers along steps, r²SCAN+rVV10's median error is 35% (0.27 eV), and against 10 measured Ehrlich–Schwoebel barriers it is 0.15 eV (120% of their mean size), with 0.68 eV the worst. PBEsol's are 39% and 136%, and RPBE's 30% and 98%. Always guessing the median measured value would err by 18% and 0.05 eV (44%), so both miss our marks. It was noticed afterwards that one measured descent probably counts from a trap at the step's brink. Counted so, r²SCAN+rVV10's median error falls to 0.10 eV (85%), which still misses. Real steps have kinks, at which descent can be easier."], "members": [{"member": "fcc Co(100)", "note": "Its own record lists a doubt, and the adatom is only metastable on the surface.", "RPBE": 0.507, "r²SCAN+rVV10": 0.447}, {"member": "Ni(100)", "note": "Its own record lists a doubt, and the adatom is only metastable on the surface.", "RPBE": 0.457, "r²SCAN+rVV10": 0.805}, {"member": "Cu(100)", "note": "Its own record lists a doubt, and the adatom is only metastable on the surface.", "r²SCAN+rVV10": 0.623, "PBEsol": 0.688, "RPBE": 0.485}, {"member": "Rh(100)", "note": "Its own record lists a doubt.", "PBEsol": 0.6, "r²SCAN+rVV10": 0.563, "RPBE": 0.434}, {"member": "Pd(100)", "note": "Its own record lists a doubt, and the adatom is only metastable on the surface.", "PBEsol": 0.418, "r²SCAN+rVV10": 0.484, "RPBE": 0.339}, {"member": "Ag(100)", "note": "Its own record lists a doubt, and the adatom is only metastable on the surface.", "r²SCAN+rVV10": 0.399, "PBEsol": 0.419, "RPBE": 0.234}, {"member": "Ir(100)", "note": "Its own record lists a doubt.", "r²SCAN+rVV10": 0.414, "PBEsol": 0.519, "RPBE": 0.337}, {"member": "Pt(100)", "note": "Its own record lists a doubt.", "r²SCAN+rVV10": 0.175, "PBEsol": 0.189, "RPBE": 0.09}, {"member": "Au(100)", "note": "Its own record lists a doubt, and the adatom is only metastable on the surface.", "r²SCAN+rVV10": 0.291, "PBEsol": 0.297, "RPBE": 0.173}], "agreement": {"margin": 0.02, "r²SCAN+rVV10 against RPBE": {"on_each_member's_sign": {"agree": 9, "disagree": 0}, "on_each_pair's_order": {"agree": 29, "disagree": 5, "too_close_to_tell": 2}, "mean_difference": 0.127, "mean_absolute_difference_as_percent_of_the_mean_size": 41.4, "mean_absolute_difference_in_changes_between_members_as_percent_of_their_mean_size": 64.7}, "PBEsol against RPBE": {"on_each_member's_sign": {"agree": 7, "disagree": 0}, "on_each_pair's_order": {"agree": 19, "disagree": 0, "too_close_to_tell": 2}, "mean_difference": 0.148, "mean_absolute_difference_as_percent_of_the_mean_size": 49.6, "mean_absolute_difference_in_changes_between_members_as_percent_of_their_mean_size": 33.2}}}, {"quantity": "Ehrlich–Schwoebel barrier, by exchange, in eV", "methods_and_checks": ["Plane-wave PAW in the DFT code. Sites and paths were searched on a learned potential that was corrected to each member's first method, and were converged in every semilocal one, while any hybrid's values are single points. The steps lie only four to six rows apart, and wider terraces weren't tried. That, the slab's thinness and its k-mesh can each move a small value by a large part of itself. An Ehrlich–Schwoebel barrier is the descent's saddle less that of the terrace's hop. Against 5 measured barriers along steps, r²SCAN+rVV10's median error is 35% (0.27 eV), and against 10 measured Ehrlich–Schwoebel barriers it is 0.15 eV (120% of their mean size), with 0.68 eV the worst. PBEsol's are 39% and 136%, and RPBE's 30% and 98%. Always guessing the median measured value would err by 18% and 0.05 eV (44%), so both miss our marks. It was noticed afterwards that one measured descent probably counts from a trap at the step's brink. Counted so, r²SCAN+rVV10's median error falls to 0.10 eV (85%), which still misses. Real steps have kinks, at which descent can be easier."], "members": [{"member": "fcc Co(100)", "note": "Its own record lists a doubt, and the adatom is only metastable on the surface.", "RPBE": -0.022, "r²SCAN+rVV10": -0.117}, {"member": "Ni(100)", "note": "Its own record lists a doubt, and the adatom is only metastable on the surface.", "RPBE": -0.131, "r²SCAN+rVV10": 0.093}, {"member": "Cu(100)", "note": "Its own record lists a doubt, and the adatom is only metastable on the surface.", "r²SCAN+rVV10": -0.227, "PBEsol": -0.499, "RPBE": -0.394}, {"member": "Rh(100)", "note": "Its own record lists a doubt.", "PBEsol": -0.121, "r²SCAN+rVV10": 0.046, "RPBE": -0.064}, {"member": "Pd(100)", "note": "Its own record lists a doubt, and the adatom is only metastable on the surface.", "PBEsol": -0.745, "r²SCAN+rVV10": -0.511, "RPBE": -0.616}, {"member": "Ag(100)", "note": "Its own record lists a doubt, and the adatom is only metastable on the surface.", "r²SCAN+rVV10": -0.374, "PBEsol": -0.636, "RPBE": -0.526}, {"member": "Ir(100)", "note": "Its own record lists a doubt.", "r²SCAN+rVV10": 0.243, "PBEsol": 0.221, "RPBE": 0.178}, {"member": "Pt(100)", "note": "Its own record lists a doubt.", "r²SCAN+rVV10": -0.453, "PBEsol": -0.758, "RPBE": -0.614}, {"member": "Au(100)", "note": "Its own record lists a doubt, and the adatom is only metastable on the surface.", "RPBE": -0.965}], "agreement": {"margin": 0.02, "r²SCAN+rVV10 against RPBE": {"on_each_member's_sign": {"agree": 6, "disagree": 2}, "on_each_pair's_order": {"agree": 24, "disagree": 3, "too_close_to_tell": 1}, "mean_difference": 0.111, "mean_absolute_difference_as_percent_of_the_mean_size": 42.4, "mean_absolute_difference_in_changes_between_members_as_percent_of_their_mean_size": 29.0}, "PBEsol against RPBE": {"on_each_member's_sign": {"agree": 6, "disagree": 0}, "on_each_pair's_order": {"agree": 14, "disagree": 0, "too_close_to_tell": 1}, "mean_difference": -0.0837, "mean_absolute_difference_as_percent_of_the_mean_size": 24.6, "mean_absolute_difference_in_changes_between_members_as_percent_of_their_mean_size": 20.1}}}, {"quantity": "energy at the step's foot, from the terrace, in eV", "methods_and_checks": ["Plane-wave PAW in the DFT code. Sites and paths were searched on a learned potential that was corrected to each member's first method, and were converged in every semilocal one, while any hybrid's values are single points. The steps lie only four to six rows apart, and wider terraces weren't tried. That, the slab's thinness and its k-mesh can each move a small value by a large part of itself. It is negative where the step's foot binds the adatom more strongly than the terrace does. It wasn't checked against measurements."], "members": [{"member": "fcc Co(100)", "note": "Its own record lists a doubt, and the adatom is only metastable on the surface.", "RPBE": -0.317, "r²SCAN+rVV10": -0.653}, {"member": "Ni(100)", "note": "Its own record lists a doubt, and the adatom is only metastable on the surface.", "RPBE": -0.368, "r²SCAN+rVV10": -0.377}, {"member": "Cu(100)", "note": "Its own record lists a doubt, and the adatom is only metastable on the surface.", "r²SCAN+rVV10": -0.606, "PBEsol": -0.651, "RPBE": -0.482}, {"member": "Rh(100)", "note": "Its own record lists a doubt.", "PBEsol": -0.474, "r²SCAN+rVV10": -0.359, "RPBE": -0.327}, {"member": "Pd(100)", "note": "Its own record lists a doubt, and the adatom is only metastable on the surface.", "PBEsol": -0.485, "r²SCAN+rVV10": -0.431, "RPBE": -0.346}, {"member": "Ag(100)", "note": "Its own record lists a doubt, and the adatom is only metastable on the surface.", "r²SCAN+rVV10": -0.487, "PBEsol": -0.488, "RPBE": -0.364}, {"member": "Ir(100)", "note": "Its own record lists a doubt.", "r²SCAN+rVV10": -0.302, "PBEsol": -0.438, "RPBE": -0.256}, {"member": "Pt(100)", "note": "Its own record lists a doubt.", "r²SCAN+rVV10": -0.205, "PBEsol": -0.282, "RPBE": -0.156}, {"member": "Au(100)", "note": "Its own record lists a doubt, and the adatom is only metastable on the surface.", "r²SCAN+rVV10": -0.261, "PBEsol": -0.238, "RPBE": -0.124}], "agreement": {"margin": 0.02, "r²SCAN+rVV10 against RPBE": {"on_each_member's_sign": {"agree": 9, "disagree": 0}, "on_each_pair's_order": {"agree": 25, "disagree": 6, "too_close_to_tell": 5}, "mean_difference": -0.105, "mean_absolute_difference_as_percent_of_the_mean_size": 34.3, "mean_absolute_difference_in_changes_between_members_as_percent_of_their_mean_size": 80.1}, "PBEsol against RPBE": {"on_each_member's_sign": {"agree": 7, "disagree": 0}, "on_each_pair's_order": {"agree": 18, "disagree": 0, "too_close_to_tell": 3}, "mean_difference": -0.143, "mean_absolute_difference_as_percent_of_the_mean_size": 48.7, "mean_absolute_difference_in_changes_between_members_as_percent_of_their_mean_size": 19.9}}}, {"quantity": "adsorption energy at the step's foot, in eV", "methods_and_checks": ["Plane-wave PAW in the DFT code. Sites and paths were searched on a learned potential that was corrected to each member's first method, and were converged in every semilocal one, while any hybrid's values are single points. The steps lie only four to six rows apart, and wider terraces weren't tried. That, the slab's thinness and its k-mesh can each move a small value by a large part of itself. An adsorption energy is from the clean slab and the free atom, and is negative where the atom binds. Against 26 measured adsorption energies of metal atoms, nearly all on metals, r²SCAN+rVV10's median error is 26% (0.53 eV; always guessing the measured median gives 15%), and it binds too strongly in 21. That misses our mark of 10%."], "members": [{"member": "fcc Co(100)", "note": "Its own record lists a doubt, and the adatom is only metastable on the surface.", "RPBE": -4.998, "r²SCAN+rVV10": -5.739}, {"member": "Ni(100)", "note": "Its own record lists a doubt, and the adatom is only metastable on the surface.", "RPBE": -4.927, "r²SCAN+rVV10": -5.705}, {"member": "Cu(100)", "note": "Its own record lists a doubt, and the adatom is only metastable on the surface.", "r²SCAN+rVV10": -4.467, "PBEsol": -5.169, "RPBE": -3.675}, {"member": "Rh(100)", "note": "Its own record lists a doubt.", "PBEsol": -6.805, "r²SCAN+rVV10": -5.917, "RPBE": -5.139}, {"member": "Pd(100)", "note": "Its own record lists a doubt, and the adatom is only metastable on the surface.", "PBEsol": -5.969, "r²SCAN+rVV10": -5.357, "RPBE": -4.44}, {"member": "Ag(100)", "note": "Its own record lists a doubt, and the adatom is only metastable on the surface.", "r²SCAN+rVV10": -3.495, "PBEsol": -4.092, "RPBE": -2.669}, {"member": "Ir(100)", "note": "Its own record lists a doubt.", "r²SCAN+rVV10": -6.475, "PBEsol": -7.328, "RPBE": -5.648}, {"member": "Pt(100)", "note": "Its own record lists a doubt.", "r²SCAN+rVV10": -5.906, "PBEsol": -6.501, "RPBE": -4.947}, {"member": "Au(100)", "note": "Its own record lists a doubt, and the adatom is only metastable on the surface.", "r²SCAN+rVV10": -4.166, "PBEsol": -4.758, "RPBE": -3.299}], "agreement": {"margin": 0.02, "all methods": {"on_each_member's_sign": {"agree": 9, "disagree": 0}, "on_each_pair's_order": {"agree": 33, "disagree": 1, "too_close_to_tell": 2}}, "r²SCAN+rVV10 against RPBE": {"on_each_member's_sign": {"agree": 9, "disagree": 0}, "on_each_pair's_order": {"agree": 33, "disagree": 1, "too_close_to_tell": 2}, "mean_difference": -0.832, "mean_absolute_difference_as_percent_of_the_mean_size": 18.8, "mean_absolute_difference_in_changes_between_members_as_percent_of_their_mean_size": 7.3}, "PBEsol against RPBE": {"on_each_member's_sign": {"agree": 7, "disagree": 0}, "on_each_pair's_order": {"agree": 21, "disagree": 0}, "mean_difference": -1.54, "mean_absolute_difference_as_percent_of_the_mean_size": 36.2, "mean_absolute_difference_in_changes_between_members_as_percent_of_their_mean_size": 9.0}}}]}